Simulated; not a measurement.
{"material": "amorphous Al₇₄Si₁₈Y₈ oxide", "family": "amorphous high-κ oxides", "design": {"base": "Al", "second": "Si", "second_percent": 18, "third": "Y", "third_percent": 8, "fourth": null, "fourth_percent": 0, "nitrogen": 0}, "nominal_atomic_percent": {"Al": 28.57, "O": 61.39, "Si": 6.95, "Y": 3.09}, "method": "One cell of this glass, which learned potentials quenched from the melt and DFT then relaxed. One cell's values scatter about the glass's. Springs kept the hot anions from pairing. So fast a quench leaves more disorder than a real glass has, and the composition may really crystallise or unmix. VASP then calculated the cells in r²SCAN+rVV10 at one k-point, without spin. A cell counts as relaxed if no force is over 0.15 eV/Å. A learned potential proposes how the ions follow a strain or a field, and directions in which it slides are pinned. That can leave one cell's modulus a fifth too high. The moduli are Voigt's averages, an upper bound. Neighbours are counted within 1.32 times the cation's usual distance to its three nearest anions, and their means are over the cations. The mean bond length averages each kind of bond's median. The formation energy is from the elements' crystals and molecules, whose runs had their own cutoff and k-meshes, with no correction. The electrons' responses are plain r²SCAN's. The spectrum is of independent electrons on a finer mesh, with the empty bands raised by HSE06's shift. Tauc's line is fitted where α is 30,000 to 200,000 per cm, and no gap is given where it ends well below the cells' lowest transitions. The index is at 633 nm, from ε∞ in a finite field, with that spectrum's dispersion.", "check_against_measurements": {"summary": "Against measurements on dense films and bulk glasses of oxides and oxynitrides, this method's mean error, and its root-mean-square error in a change, were: density 1% low and 5% (45 cases); Young's modulus 18% low and 21% (29 cases); index 1% high and 3% (34 cases); dielectric constant κ 3% low and 37% (76 cases); Tauc gap 13% low and 23% (31 cases, and 1 with no value). Over amorphous materials of all sorts, they were 1% high and 2% for 50 bond lengths, and 1% high and 13% for 53 coordination numbers. No formation energy or thermal conductivity was compared.", "properties": {"density": {"bar": "met", "least_change_taken_as_resolved": "12%"}, "Young's modulus": {"bar": "missed, with an error in a change of 21% (23% among films), against a bar of 11% and 64% for predicting no change", "least_change_taken_as_resolved": "26%"}, "refractive index": {"bar": "missed, with an error in a change of 4.1% among films, against a bar of 3.5% and 19% for predicting no change", "least_change_taken_as_resolved": "7%"}, "dielectric constant κ": {"bar": "missed, with an error in a change of 37% (45% among films), against a bar of 15% and 90% for predicting no change", "least_change_taken_as_resolved": "57%"}, "Tauc gap": {"bar": "missed, with an error in a change of 23%, against a bar of 9% and 39% for predicting no change", "least_change_taken_as_resolved": "26%"}, "mean bond length": {"bar": "missed, with an error in a change of 2.7% among films, against a bar of 2% and 22% for predicting no change", "least_change_taken_as_resolved": "4%"}, "mean coordination number": {"bar": "missed, with an error in a change of 13% (15% among films), against a bar of 10% and 69% for predicting no change", "least_change_taken_as_resolved": "17%"}}}, "atoms_in_the_cell": {"Al": 29, "O": 62, "Si": 7, "Y": 3}, "density_g_per_cm3": 3.252, "youngs_modulus_gpa": 149.569, "mean_coordination": 4.692, "mean_bond_length_angstrom": 1.846, "formation_energy_ev_per_atom": -3.229, "static_dielectric_constant": 8.185, "refractive_index": 1.676, "tauc_gap_ev": 5.918, "bulk_modulus_gpa": 109.317, "shear_modulus_gpa": 58.794, "electronic_dielectric_constant": 2.767, "hse06_gap_between_levels_at_gamma_ev": 5.487, "failures": [], "structure_from_the_learned_potential": {"cubic_cell_side_angstrom": 10.46, "positions_angstrom": {"Al": [[2.14, 8.002, 6.357], [1.287, 3.364, 2.929], [6.165, 6.383, 6.514], [8.898, 6.633, 2.937], [6.934, 2.267, 8.483], [8.526, 3.228, 3.525], [1.912, 7.616, 9.44], [0.914, 2.854, 10.253], [9.899, 5.597, 10.37], [10.354, 4.656, 4.969], [8.801, 7.416, 5.896], [4.966, 4.321, 7.894], [2.2, 3.1, 7.227], [2.766, 4.873, 5.291], [8.909, 2.099, 6.099], [3.799, 1.261, 5.946], [5.745, 3.971, 2.102], [5.087, 7.396, 9.261], [8.36, 4.893, 7.574], [7.465, 7.716, 1.044], [3.484, 9.547, 3.298], [6.209, 5.081, 10.202], [0.103, 8.84, 2.394], [4.697, 7.073, 2.027], [6.601, 0.881, 5.433], [0.53, 5.762, 7.39], [1.873, 6.897, 3.397], [6.394, 8.228, 3.996], [3.993, 1.529, 9.105]], "O": [[8.029, 1.808, 4.566], [5.246, 6.126, 7.921], [10.162, 6.298, 5.865], [0.995, 6.384, 10.354], [4.661, 8.288, 0.574], [1.518, 4.848, 3.895], [5.079, 5.385, 1.36], [7.065, 3.954, 0.845], [3.07, 2.022, 0.12], [3.307, 0.116, 4.666], [0.155, 7.133, 3.06], [5.784, 7.936, 5.767], [6.747, 9.597, 1.018], [8.745, 6.275, 1.059], [1.43, 7.184, 7.763], [4.228, 4.537, 4.263], [4.988, 0.33, 9.859], [1.02, 9.346, 6.092], [6.609, 6.809, 10.114], [8.65, 8.424, 2.251], [1.327, 3.813, 1.251], [7.157, 4.14, 8.616], [9.095, 4.925, 3.624], [9.699, 5.498, 8.558], [7.923, 7.263, 4.414], [3.437, 6.825, 9.541], [9.069, 3.833, 6.306], [7.804, 1.813, 9.918], [8.911, 9.056, 6.398], [7.513, 1.528, 6.997], [4.758, 2.587, 2.046], [5.238, 2.469, 8.208], [1.167, 4.444, 6.376], [10.205, 0.992, 6.405], [2.483, 6.757, 5.133], [5.755, 8.7, 8.305], [5.289, 2.2, 5.215], [6.76, 10.003, 4.197], [7.813, 6.446, 6.993], [6.096, 4.607, 6.112], [8.551, 2.307, 1.981], [4.637, 8.289, 3.407], [3.542, 8.722, 6.962], [9.627, 3.739, 10.447], [6.478, 7.186, 2.438], [2.398, 2.407, 5.514], [2.255, 1.845, 2.693], [1.905, 8.841, 3.058], [1.624, 3.642, 8.864], [3.536, 4.288, 6.875], [10.174, 9.822, 8.536], [1.975, 9.341, 9.665], [0.488, 1.214, 10.19], [4.695, 4.388, 9.643], [3.001, 1.459, 7.649], [5.286, 0.094, 6.416], [6.652, 3.838, 3.613], [4.108, 0.086, 1.833], [10.382, 2.863, 4.042], [10.377, 9.337, 0.717], [3.007, 6.483, 2.143], [10.114, 10.298, 3.322]], "Si": [[5.517, 3.78, 4.832], [0.561, 10.094, 9.926], [8.308, 2.915, 0.492], [3.511, 1.685, 1.651], [5.183, 9.816, 0.627], [5.088, 9.01, 6.896], [10.169, 9.874, 6.941]], "Y": [[1.162, 0.719, 4.559], [2.936, 5.117, 0.315], [8.149, 0.107, 2.582]]}}, "structure_relaxed_by_dft": {"cubic_cell_side_angstrom": 10.454, "positions_angstrom": {"Al": [[2.132, 7.996, 6.352], [1.286, 3.359, 2.933], [6.167, 6.38, 6.507], [8.881, 6.623, 2.938], [6.927, 2.256, 8.477], [8.521, 3.229, 3.524], [1.918, 7.615, 9.437], [0.957, 2.842, 10.242], [9.901, 5.587, 10.368], [10.347, 4.661, 4.971], [8.798, 7.412, 5.896], [4.962, 4.318, 7.887], [2.197, 3.104, 7.212], [2.767, 4.868, 5.282], [8.905, 2.102, 6.102], [3.804, 1.268, 5.933], [5.733, 3.971, 2.084], [5.093, 7.4, 9.255], [8.356, 4.894, 7.575], [7.464, 7.706, 1.04], [3.475, 9.537, 3.303], [6.212, 5.073, 10.181], [0.099, 8.827, 2.418], [4.697, 7.072, 2.028], [6.606, 0.878, 5.426], [0.54, 5.747, 7.4], [1.865, 6.873, 3.402], [6.393, 8.225, 3.994], [3.988, 1.534, 9.087]], "O": [[8.026, 1.814, 4.569], [5.263, 6.119, 7.926], [10.157, 6.294, 5.877], [0.994, 6.391, 10.353], [4.663, 8.286, 0.579], [1.508, 4.854, 3.889], [5.083, 5.392, 1.35], [7.056, 3.942, 0.835], [3.023, 2.0, 0.1], [3.306, 0.12, 4.663], [0.147, 7.124, 3.081], [5.778, 7.933, 5.765], [6.744, 9.595, 1.033], [8.743, 6.258, 1.063], [1.439, 7.172, 7.762], [4.22, 4.527, 4.24], [4.985, 0.357, 9.871], [1.006, 9.334, 6.094], [6.607, 6.804, 10.114], [8.65, 8.41, 2.248], [1.342, 3.806, 1.254], [7.15, 4.131, 8.607], [9.083, 4.923, 3.63], [9.693, 5.49, 8.56], [7.916, 7.253, 4.418], [3.447, 6.832, 9.536], [9.065, 3.838, 6.306], [7.804, 1.81, 9.908], [8.888, 9.059, 6.387], [7.508, 1.519, 6.989], [4.736, 2.589, 2.004], [5.234, 2.468, 8.186], [1.17, 4.444, 6.366], [10.198, 0.996, 6.427], [2.489, 6.751, 5.134], [5.745, 8.712, 8.303], [5.295, 2.2, 5.211], [6.761, 10.002, 4.185], [7.812, 6.447, 6.995], [6.093, 4.611, 6.096], [8.554, 2.309, 1.983], [4.639, 8.289, 3.405], [3.533, 8.725, 6.95], [9.636, 3.739, 10.45], [6.478, 7.178, 2.44], [2.409, 2.423, 5.492], [2.238, 1.831, 2.686], [1.897, 8.828, 3.062], [1.628, 3.655, 8.845], [3.541, 4.291, 6.859], [10.159, 9.766, 8.543], [1.975, 9.341, 9.669], [0.456, 1.225, 10.134], [4.69, 4.369, 9.637], [3.002, 1.463, 7.631], [5.285, 0.097, 6.402], [6.643, 3.817, 3.592], [4.087, 0.082, 1.831], [10.376, 2.865, 4.047], [10.381, 9.377, 0.757], [3.008, 6.482, 2.146], [10.096, 10.272, 3.364]], "Si": [[5.513, 3.777, 4.819], [0.554, 10.091, 9.924], [8.315, 2.914, 0.489], [3.484, 1.676, 1.635], [5.179, 9.816, 0.633], [5.081, 9.01, 6.888], [10.153, 9.867, 6.945]], "Y": [[1.157, 0.719, 4.567], [2.945, 5.125, 0.323], [8.159, 0.109, 2.573]]}}, "run_times": ["melt and quench on the learned potential PET-MAD-S 1.6 (with VASP's single points, to correct its pressure), 6 runs (101 atoms): 3,451 to 6,630 s each on 4 vCPUs (AMD EPYC, Intel Xeon).", "r²SCAN+rVV10 relaxation in VASP, 6 runs (101 atoms): 196 to 473 s each on 16 vCPUs (AMD EPYC, Intel Xeon).", "r²SCAN response to a field in VASP, 4 runs (101 atoms): 560 to 1,079 s each on 16 vCPUs (AMD EPYC, Intel Xeon).", "r²SCAN+rVV10 force constants in VASP, 4 runs (101 atoms): 417 to 732 s each on 16 vCPUs (AMD EPYC).", "r²SCAN+rVV10 elastic constants in VASP, 6 runs (101 atoms): 600 to 957 s each on 16 vCPUs (AMD EPYC, Intel Xeon).", "HSE06 levels in VASP, 4 runs (101 atoms): 144 to 192 s each on 16 vCPUs (AMD EPYC).", "r²SCAN optical spectrum in VASP, 4 runs (101 atoms): 335 to 661 s each on 16 vCPUs (AMD EPYC, Intel Xeon)."]}